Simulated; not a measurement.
{"formula": "Mg5Au4Sn", "space_group": "P4/mmm", "property": "relaxed structure and formation energy", "method": {"name": "r²SCAN", "program": "dft", "known_error": "On alloys and other crystals with few anions or none in our tests, it missed measured formation enthalpies by 0.05 eV per atom and volumes by 1.5% on average. Its competing phases and elements may have used any of our builds. Put on one zero, their energies agreed within 0.13 meV per atom in nine of ten, but about one magnetic run in fifty ended in another state."}, "notes": ["A learned potential took the relaxation's first steps, and DFT finished it. No distortion of lower symmetry was looked for, except any that an order of spins or orbitals brings, so the crystal may be unstable against one.", "The values with spin–orbit coupling rest on a further run, with no atom moved. All the others leave it out.", "The hull is built from a list of measured and predicted phases of these elements, in the same method. Most of those were relaxed by a learned potential and then loosely by DFT, which in a few left the potential's cell as it was.", "In our tests the cohesive energies of 22 transition metals missed by 0.4 eV per atom on average, and a compound carries its elements' errors in proportion.", "The states at the Fermi level are averaged over about 0.1 eV.", "A label such as Mg1 counts that element's sites, in the structure's order.", "The formation energy is relative to hcp Mg, fcc Au and grey Sn.", "Our list of phases has no other structure of this formula, so none was compared.", "r²SCAN puts grey tin, the reference for Sn, about 0.1 eV per atom too far below white tin, the metal (against the real difference in Mehl et al., arXiv:2010.07168). So a metal's formation energy can be about 0.1 eV too high for each Sn atom, as our fit to measured intermetallics also finds, with a wide scatter. That changes its energy above the hull only where elemental Sn is a competing phase."], "structure": {"cell": {"a": 3.289, "c": 17.306}, "sites": [["Mg", "1a", 0, 0, 0], ["Mg", "2g", 0, 0, 0.1866], ["Mg", "2g", 0, 0, 0.3724], ["Au", "2h", 0.5, 0.5, 0.0936], ["Au", "2h", 0.5, 0.5, 0.2808], ["Sn", "1d", 0.5, 0.5, 0.5]], "relaxed_in": "r²SCAN", "before_relaxation": {"source": "a calculated one from the Alexandria database", "space_group": "P4/mmm", "cell": {"a": 3.342, "c": 17.215}, "sites": [["Mg", "1a", 0, 0, 0], ["Mg", "2g", 0, 0, 0.1877], ["Mg", "2g", 0, 0, 0.3743], ["Au", "2h", 0.5, 0.5, 0.094], ["Au", "2h", 0.5, 0.5, 0.2828], ["Sn", "1d", 0.5, 0.5, 0.5]]}}, "values": {"formation_energy_eV_per_atom": -0.505, "energy_above_hull_meV_per_atom": 37, "cohesive_energy_eV_per_atom": 3.06, "band_gap_eV": 0.0, "states_at_fermi_level_per_eV_per_atom": 0.28, "unenhanced_sommerfeld_coefficient_mJ_per_K2_per_mol_of_atoms": 0.65, "density_g_per_cm3": 9.12, "volume_Å3_per_atom": 18.72, "magnetic_order": "none", "formation_energy_with_spin_orbit_eV_per_atom": -0.511, "band_gap_with_spin_orbit_eV": 0.0, "states_at_fermi_level_with_spin_orbit_per_eV_per_atom": 0.29, "dimensions_of_bonding": 3, "is_polar": false, "nearest_neighbours_Å": {"Mg–Au": 2.81, "Mg–Sn": 3.21}, "neighbours": {"Mg1": "8 Au at 2.83 Å and 6 Mg (2 at 3.23 and 4 at 3.29 Å)", "Mg2": "8 Au (4 at 2.83 and 4 at 2.84 Å) and 6 Mg (1 at 3.22, 1 at 3.23 and 4 at 3.29 Å)", "Mg3": "4 Au at 2.81 Å, 4 Sn at 3.21 Å and 5 Mg (1 at 3.22 and 4 at 3.29 Å)", "Au1": "8 Mg at 2.83 Å and 6 Au (2 at 3.24 and 4 at 3.29 Å)", "Au2": "8 Mg (4 at 2.81 and 4 at 2.84 Å) and 5 Au (1 at 3.24 and 4 at 3.29 Å)", "Sn": "8 Mg at 3.21 Å and 4 Sn at 3.29 Å [cuboctahedron]"}, "shortest_distances_of_other_pairs_Å": {"Au–Sn": 3.79}, "lowest_mixture_of_other_formulas": [{"formula": "Mg5Au3", "space_group": "I4/mcm", "share_of_atoms": 0.4, "formation_energy_eV_per_atom": -0.542, "structure_is_from": "Alexandria"}, {"formula": "MgAu", "space_group": "Pm-3m", "share_of_atoms": 0.3, "formation_energy_eV_per_atom": -0.61, "structure_is_from": "the Materials Project"}, {"formula": "MgAuSn", "space_group": "F-43m", "share_of_atoms": 0.3, "formation_energy_eV_per_atom": -0.473, "structure_is_from": "the Materials Project"}], "energy_above_that_mixture_meV_per_atom": 37}, "notes_on_the_results": {"notes": ["The relaxed crystal is itself among the listed phases, one from Alexandria.", "No lower state came from starting with parallel spins."]}, "run_times": {"relaxation_and_ground_state": ["The learned potential PET-MAD, first guess at the structure, which DFT may not use (10 atoms): 16 s on 4 vCPUs (AMD EPYC).", "r²SCAN single point, 5 runs (10 atoms): from 9 s (162 k-points, light settings) to 20 s (484 k-points) on 4 vCPUs (AMD EPYC), summing to 69 s.", "r²SCAN relaxation (10 atoms, 256 k-points, 9 steps): 15 s on 16 vCPUs (AMD EPYC).", "r²SCAN single point with band energies (10 atoms, 288 k-points, bands at 141 k-points): 12 s on 16 vCPUs (AMD EPYC).", "r²SCAN single point with density of states (10 atoms, 98 k-points, 784-point k-mesh for the density of states): 19 s on 4 vCPUs (AMD EPYC).", "r²SCAN+SOC single point with density of states (10 atoms, 98 k-points, 784-point k-mesh for the density of states): 22 s on 16 vCPUs (AMD EPYC).", "Together these used 20 vCPU-minutes."]}}